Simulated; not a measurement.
{"formula": "CuFeCrSe4", "space_group": "P4_122", "property": "magnetic ground state among collinear orders", "method": {"name": "r²SCAN", "program": "dft", "known_error": "On metals of V to Ni other than oxides and halides in our tests, it told rightly whether a magnet has a net moment or is an antiferromagnet in 82 of 96, made strong magnets' net moments 14% too large on average, and gave moments to 13 of 22 that have no magnetic order. Its competing phases and elements may have used any of our builds. Put on one zero, their energies agreed within 0.13 meV per atom in nine of ten, but about one magnetic run in fifty ended in another state."}, "notes": ["The moments are spins alone, and a site's is that within a sphere whose radius is about 0.4 of its atom's shortest bond.", "A label such as Se1 counts that element's sites, in the structure's order.", "Plain r²SCAN's moments in the antiferromagnetic metals that we tested were about right where the measured ones are large, but 1 to 2 μB too high where those are about 2 μB or less. Plain r²SCAN also gives moments, small or large, to many metals that have no magnetic order.", "Without a U, r²SCAN can turn an insulating sulfide or selenide with moments into a metal, as r²SCAN did GaV₄S₈ in our tests, though most such metals had no gap in HSE06 either."], "caution": "Some of these results are doubtful; see the notes after them.", "structure": {"cell": {"a": 7.278, "c": 10.279}, "sites": [["Cu", "4c", 0.246, 0.246, 0.375], ["Fe", "4a", 0, 0.2509, 0], ["Cr", "4b", 0.5, 0.2489, 0], ["Se", "8d", 0.016, 0.244, 0.7616], ["Se", "8d", 0.2456, 0.4835, 0.9951]], "relaxed_in": "r²SCAN", "starting_structure": "a calculated one from the Open Quantum Materials Database"}, "values": {"magnetic_order": "antiferromagnetic", "kind_of_order_is_decided_in_this_method": false, "net_moment_μB_per_formula_unit": 0.0, "site_moments_μB": {"Cu": [0.05, -0.05, 0.02, -0.02], "Fe": [2.32, -2.32], "Cr": [2.85, -2.85], "Se1": [0.08, -0.08, 0.03, -0.03], "Se2": [0.09, -0.09, 0.05, -0.05]}, "list_of_orders": [{"order": "the ground state's order (spins opposed in 1/4 of the Cr–Fe pairs at 3.64 Å, none of the Cr–Cr pairs at 3.65 Å and 3/8 at 6.31 Å)", "energy_meV_per_magnetic_atom": -2.3}, {"order": "spins opposed in 1/4 of the Cr–Fe pairs at 3.64 Å, none of the Cr–Cr pairs at 3.65 Å and none at 6.31 Å", "energy_meV_per_magnetic_atom": -1.7}, {"order": "spins opposed in 1/4 of the Cr–Fe pairs at 3.64 Å, half of the Cr–Cr pairs at 3.65 Å and 3/4 at 6.31 Å", "energy_meV_per_magnetic_atom": -0.5}, {"order": "parallel spins", "energy_meV_per_magnetic_atom": 0}, {"order": "Cr opposed to Fe (spins opposed in all of the Cr–Fe pairs at 3.64 Å, none of the Cr–Cr pairs at 3.65 Å and none at 6.31 Å)", "energy_meV_per_magnetic_atom": 28}]}, "ground_state": {"method": "r²SCAN", "program": "dft", "energy_above_hull_meV_per_atom": 41}, "notes_on_the_results": {"notes": ["By their coarse meshes of k-points, the list's energies can be several meV off.", "The magnetic order is undecided, since the lowest states are too close to rank with confidence. One of them has a net moment of 4.0 μB per formula unit, and the values are for another. Spins are opposed in 1/4 of the Cr–Fe pairs at 3.63 Å and in half of the Fe–Fe pairs at 3.64 Å.", "This is the lowest state found from 45 collinear starts. The list's distances and energies, per Fe or Cr atom, are from rougher runs with fewer k-points, on the structure relaxed from parallel spins. With the two compared states relaxed and with the full k-points, this state lies 4.0 meV per Fe or Cr atom below parallel spins. The list leaves out further states, from +0.9 up.", "In its magnetic order, a distortion shifts atoms by up to 0.02 Å, which is averaged out in the structure that is given. Before that averaging, half of Fe has 6 Se (1 at 2.45, 3 at 2.46 and 2 at 2.47 Å) and half has 6 Se at 2.45 to 2.48 Å."]}}